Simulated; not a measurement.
{"formula": "Sr2Pt4AgSi3", "space_group": "P-4m2", "property": "plasma frequency and Fermi velocity", "method": {"name": "r²SCAN", "program": "The DFT code and BoltzTraP2 26.3.1", "known_error": "In our tests on 28 metals, its plasma frequencies missed the measured ones by 13% in the median and were mostly too high, most of all in the magnets Fe and FeSn, at 1.7 and 2.6 times the measured."}, "notes": ["BoltzTraP2 interpolated the bands from 276 irreducible k-points. The sums over the Fermi surface are at 300 K, without spin–orbit coupling. The plasma frequency is Drude's, unscreened. All electrons are taken to have one mean free path λ, which isn't calculated. Correlations that make electrons heavier are left out."], "structure": {"cell": {"a": 4.378, "c": 9.973}, "sites": [["Sr", "2g", 0, 0.5, 0.2531], ["Pt", "1a", 0, 0, 0], ["Pt", "1b", 0.5, 0.5, 0], ["Pt", "2g", 0, 0.5, 0.6473], ["Ag", "1c", 0.5, 0.5, 0.5], ["Si", "1d", 0, 0, 0.5], ["Si", "2g", 0, 0.5, 0.8833]], "relaxed_in": "r²SCAN", "starting_structure": "a calculated one from the Alexandria database"}, "values": {"plasma_frequency_eV": 4.39, "rms_fermi_velocity_1e5_m_per_s": 5.5, "resistivity_times_mean_free_path_1e-16_ohm_m2": 14.9, "lowest_plasma_frequency_eV": 3.15, "highest_plasma_frequency_eV": 4.89, "resistivity_times_mean_free_path_along_best_axis_1e-16_ohm_m2": 11.9, "resistivity_times_mean_free_path_along_worst_axis_1e-16_ohm_m2": 29.7}, "ground_state": {"method": "r²SCAN", "program": "dft", "energy_above_hull_meV_per_atom": 87, "magnetic_order": "none"}, "notes_on_the_results": {"notes": ["The plasma frequency is 4.89 eV in the ab plane and 3.15 along c, with a root mean square of 4.39. On their own k-mesh, these sums have 0.47 states per eV and atom at the Fermi level.", "The resistivity times λ is 11.9 × 10⁻¹⁶ Ω m² in the ab plane and 29.7 along c, with a harmonic mean of 14.9."]}, "run_times": {"this_property": ["r²SCAN single point with band energies (10 atoms, 256 k-points, bands at 50 k-points): 37 s on 4 vCPUs (AMD EPYC).", "r²SCAN single point with band energies, 4 runs (10 atoms, 256 k-points): from 15 s (bands at 276 k-points) to 37 s (bands at 320 k-points) on 16 vCPUs (AMD EPYC), summing to 1.7 min.", "BoltzTraP2, band interpolation and Boltzmann transport, 3 runs (10 atoms, 7 bands): from 6 s (50 irreducible k-points) to 7 s (276 irreducible k-points) on 4 vCPUs (AMD EPYC), summing to 19 s.", "Together these used 31 vCPU-minutes."]}}